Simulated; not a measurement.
{"formula": "PbHfO3", "space_group": "Pbam", "property": "the electronic and static permittivities, Born charges and optical vibrations at Γ", "method": {"name": "the dielectric response, starting from the crystal as relaxed in r²SCAN+D4", "program": "our DFT code", "run_in": "r²SCAN+D4", "as_run": ["Our DFT code calculated the response to a field by perturbation theory in r²SCAN, and the vibrations at Γ from displacements in r²SCAN+D4, for the relaxed crystal."], "by_quantity": ["birefringence: r²SCAN, of the electrons alone, at long wavelengths; in size", "electronic permittivity: r²SCAN", "refractive index: r²SCAN, of the electrons alone, at long wavelengths"], "in_general": "Perturbation theory gives the electronic permittivity and, except in most magnets, the Born charges. Where it can't take the ground state's functional, another stands in. Harmonic vibrations give the ions' part. Against measurements, r²SCAN's electronic permittivity was typically 5% off (HSE06's 2%), at worst 31% high or 66% low, and the top frequency 3%. Across 120 crystals, r²SCAN's static permittivity was typically 4% off below 20, and 21% above. Our DFT code gives the electrons' response and force constants. A repeat uses VASP. Our own scripts take slopes where runs give only forces or Berry phases, impose symmetry and sum rules, find the modes, and apply Gonze and Lee's formulas."}, "notes": ["Our DFT code calculated the response to a field by perturbation theory in r²SCAN, and the vibrations at Γ from displacements in r²SCAN+D4, for the relaxed crystal."], "structure": {"cell": {"a": 5.852, "b": 11.714, "c": 8.171}, "sites": [["Pb", "4g", 0.2082, 0.1298, 0], ["Pb", "4h", 0.2022, 0.1242, 0.5], ["Hf", "8i", 0.2418, 0.376, 0.2503], ["O", "4e", 0, 0, 0.2931], ["O", "4f", 0, 0.5, 0.2688], ["O", "4g", 0.2043, 0.9023, 0], ["O", "4h", 0.2281, 0.846, 0.5], ["O", "8i", 0.0281, 0.2395, 0.2216]], "relaxed_in": "r²SCAN+D4", "starting_structure": "a measured one from the Crystallography Open Database"}, "values": {"electronic_permittivity": "5.56 (in r²SCAN)", "static_permittivity": 93.8, "refractive_index": "2.358 (in r²SCAN)", "birefringence": "0.041 (in r²SCAN)", "lowest_optical_vibration_at_Γ_in_cm⁻¹": 31, "highest_vibration_at_Γ_without_the_longitudinal_shift_in_cm⁻¹": 806, "highest_vibration_at_Γ_with_the_longitudinal_shift_in_cm⁻¹": 806}, "notes_on_the_results": {"notes": ["Electronic permittivity ε∞, with the ions held: 5.46 along a, 5.65 along b and 5.57 along c, with a mean of 5.56. Well below the gap and above the vibrations, the mean gives a refractive index of 2.358, and the birefringence is 0.041.", "Born charges in e, as means over directions, with their range over an element's sites: Pb +3.47 to +3.56, Hf +5.63, O −3.10 to −3.04.", "Static permittivity, with the ions free and the cell held: 50.2 along a, 135 along b and 96.4 along c, with a mean of 93.8. Of the 88.3 that the ions add to the mean, 22.2 comes from the vibration at 61 cm⁻¹ (kinetic energy 47% Pb, 31% O and 23% Hf), 19.7 from that at 44 cm⁻¹ (78% Pb and 14% O) and 7.93 from that at 53 cm⁻¹ (75% Pb and 16% Hf). The lowest vibration that adds 0.1 or more is at 33 cm⁻¹ (65% Pb and 34% O), and adds 0.38. The polar vibrations' mean frequency, weighted by what each adds and taken over inverse squares, is 63 cm⁻¹.", "Optical vibrations at Γ, without the longitudinal shift, run from 31 to 806 cm⁻¹, and number 117. The lowest one's kinetic energy is 82% Pb and 12% O, and the highest one's 100% O. With the field that a long polar wave brings, the polar vibrations reach 782 cm⁻¹ at most, so the highest frequency is still the 806 of one that isn't polar."]}, "run_times": {"this_calculation": ["Our DFT code, r²SCAN+D4 finite-difference Γ-point phonons with their ground state (40 atoms, 16 k-points): 5.9 min on 16 vCPUs (AMD EPYC).", "Our DFT code, r²SCAN DFPT permittivity and Born charges with their ground state (40 atoms, 16 k-points, 256-point k-mesh for the field's response in a reduced basis): 15 min on 16 vCPUs (AMD EPYC).", "Together these used 5.6 vCPU-hours."]}}